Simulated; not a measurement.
{"formula": "WSe2", "space_group": "P6_3/mmc", "property": "band gap's change with temperature", "method": {"name": "the non-adiabatic theory of Allen, Heine and Cardona, with r²SCAN's electrons and harmonic phonons from displaced atoms in a supercell", "program": "VASP 6.6.1, with our DFT code for the Born charges, the electronic permittivity and the expansion's effect on the gap; UPET 0.3.1 for the learned potentials; phonopy 4.13.0 to test the phonons; and our own scripts for the force constants, the longest polar waves, Fröhlich's estimate and the expansion", "known_error": "In our tests on tetrahedral group IV, III–V and II–VI semiconductors, 12 slopes near 300 K were typically 12% off measurement, mostly too gentle, and 15 zero-point shifts 40% off (most against the values in Miglio et al., arXiv:2011.12765), mostly too large in size, but other crystals may err far more: in LiH the method missed nearly all of the gap's measured fall from 0 to 300 K."}, "notes": ["Each shift, and each change of the cell, is from the static crystal, whose atoms are at rest. A band edge's shift is positive upward in energy. The edges' wave vectors are the ground state's, and a real or warm crystal may order its valleys otherwise. Excitons, spin–orbit coupling and the phonons' anharmonicity are left out.", "The thermal expansion is by the quasi-harmonic approximation to first order, in the learned potential PET-OMAD, on a structure that the potential relaxed and DFT didn't. Its strains are put on the cell that is given, and DFT gives their effect on the gap.", "That expansion may be far off, as the learned potential that gives it has no dispersion, which layers, chains and molecules need.", "The phonons were calculated in one supercell, of 54 atoms and with one wave vector for its electrons, and interpolated to a mesh of 22×22×6, with a correction for longer polar waves.", "With W, spin–orbit coupling can change an edge and its shift.", "The vibrations are calculated without rVV10, in the cell that was relaxed with it.", "In our tests on layered HfS₂ and MoSe₂, the gap's fall from 0 to 300 K at a fixed lattice was a fifth and a half of the measured one (PMC9502516 and PMC8978178), and the expansion made both misses larger.", "Fröhlich's binding, αħω, is what the field of the polar phonons alone would give a carrier at its band edge, and is only for comparison. Its mass is the square of the mean of √m over directions and over the edge's bands, a polar phonon's energy from the edge.", "A band edge's k is in the reciprocal vectors of the cell that is given.", "The remaining notes are on the crystal's structure and ground state.", "The gap in r²SCAN+rVV10 is typically 20 to 30% too narrow, by our tests."], "caution": "Some of these results are doubtful; see the notes after them.", "values": {"slope_at_300_K_meV_per_K": null, "zero_point_shift_meV": null, "shift_at_300_K_meV": null, "change_from_0_to_300_K_meV": null, "band_gap_at_300_K_in_r²SCAN+rVV10_eV": null, "by_vibrations_at_a_fixed_lattice": {"slope_at_300_K_meV_per_K": -0.18, "zero_point_shift_meV": -25, "shift_at_300_K_meV": -61}, "valence_edge_at_a_fixed_lattice": {"at": "Γ", "slope_at_300_K_meV_per_K": 0.01, "zero_point_shift_meV": 3, "shift_at_300_K_meV": 3}, "conduction_edge_at_a_fixed_lattice": {"at": "a point near k = (0.18, 0.18, 0)", "slope_at_300_K_meV_per_K": -0.17, "zero_point_shift_meV": -22, "shift_at_300_K_meV": -58}, "frohlich_coupling": {"hole": 0.017, "electron": 0.013}, "frohlich_binding_meV": {"hole": 1, "electron": 0.4}, "frohlich_mass_m_e": {"hole": 0.83, "electron": 0.5}, "mean_electronic_permittivity": 11.7, "mean_static_permittivity": 11.9, "mean_polar_phonon_meV": 32, "mean_phonon_meV": 24, "rms_displacement_along_one_axis_pm": {"Se": {"0 K": 3.6, "300 K": 7.3}, "W": {"0 K": 2.7, "300 K": 6.5}}}, "measured": ["The measured band gap is 1.25 eV, an indirect gap, at an unstated temperature, taken here to be of the form with space group P6_3/mmc (quoted by Guo et al., Structural Dynamics, 2022).", "A measured gap includes the effects of vibrations and of spin–orbit coupling, which usually narrow it, and an optical one is lower again by the exciton's binding. Where the gap is indirect, a value that isn't said to be direct or indirect may be the lowest direct gap.", "Measured: static permittivity 16 (in the basal plane).", "Measured: static permittivity 9 (along c)."], "structure": {"cell": {"a": 3.3, "c": 13.15}, "sites": [["W", "2c", "1/3", "2/3", 0.25], ["Se", "4f", "1/3", "2/3", 0.6233]], "relaxed_in": "r²SCAN+rVV10", "starting_structure": "a measured one from the Crystallography Open Database"}, "ground_state": {"method": "r²SCAN+rVV10", "program": "our DFT code", "energy_above_hull_meV_per_atom": 0, "band_gap_eV": 1.12, "band_gap_with_spin_orbit_eV": 1.05, "magnetic_order": "none"}, "notes_on_the_results": {"notes": ["The expansion changes the volume by +0.26% at 0 K and +0.78% at 300 K, by which temperature it has changed a by +0.21% and c by +0.35%.", "That would move the gap by +4 meV at 0 K and +15 meV at 300 K, with a slope of +0.044 meV/K.", "With that expansion the gap's shifts at 0 and 300 K would be −21 and −47 meV, with a slope of −0.134 meV/K. Those totals are too unsure to be among the values, and the shifts at a fixed lattice aren't those of a real crystal.", "Halving that mesh moves the shifts at 0 and 300 K by 2 and 1 meV, and the slope by 0.01 meV/K.", "In VASP's runs for the vibrations, the gap between the wave vectors of the ground state's edges is 1.14 eV before any shift.", "The modes that slide and bend the layers are therefore rough, and so is the slope, which they feed."]}, "run_times": {"this_property": ["Our DFT code, r²SCAN single point (6 atoms, 128 k-points): 3 s on 4 vCPUs (AMD EPYC).", "Our DFT code, r²SCAN DFPT permittivity and Born charges with their ground state (6 atoms, 128 k-points, 128-point k-mesh for the field's response in a reduced basis): 79 s on 4 vCPUs (AMD EPYC).", "The learned potential PET-OMAD, relaxation, and quasi-harmonic phonons in supercells (6-atom unit cell): 91 s on 4 vCPUs (AMD EPYC).", "Our DFT code, r²SCAN+rVV10 single point, 4 runs (6 atoms, 363 k-points): 5 s each on 4 vCPUs (AMD EPYC), summing to 20 s.", "Our DFT code, r²SCAN+rVV10 single point with band energies, 5 runs (6 atoms, 98 k-points): from 3 s (bands at 1 k-point) to 7 s (bands at 47 k-points) on 4 vCPUs (AMD EPYC), summing to 28 s."]}}